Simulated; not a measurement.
{"formula": "Bi4Ru2O11", "space_group": "P-1", "property": "surface energy and band edges", "of": {"face": "(0 0 1)", "termination": "half a plane of O, with O at 1.44 Å beneath it as cut"}, "method": {"name": "r²SCAN on a slab", "program": "dft", "known_error": "Magnets with a gap are untested, and on ten faces of other crystals ionisation energies were on average 0.8 eV too low in r²SCAN and 0.4 eV off in HSE06, and up to 1.7 and 1.1 too low."}, "notes": ["The slab was started in the crystal's magnetic order, and no other was tried at the face.", "The band edges given are the crystal's own.", "The surface stress is rough: in our test on one face of a metal, it went from 0.8 to 1.9 N/m with the mesh and the thickness.", "The moments are sizes, for each element's outermost atoms, however deep those lie. Each is within a sphere whose radius is about 0.4 of its atom's shortest bond, so a change in that bond at the face changes the value by that alone.", "The cut leaves half of one plane on each side, and a face that ends in a whole plane can have very different values.", "The cut breaks 4.1 Ru–O (1.88 Å) bonds per nm², for the two new faces together.", "The slab's atoms weren't shaken in DFT, so any distortion that orders the orbitals at the face may have been missed. In our tests with a U on six faces whose ions have a choice of orbitals, shaking lowered two surface energies, by 12 and 23%.", "The slab is bare and stoichiometric. A learned potential (PET-OMat) chose its cut and starting positions, from which r²SCAN relaxed it, with its middle held. A reconstruction may have been missed.", "The remaining notes are on the crystal's structure and ground state.", "The magnetic orders were compared without spin–orbit coupling, which is strong on Ru, and can change which is lowest.", "r²SCAN can choose the wrong magnetic order, or give one to a crystal that really has none."], "caution": "Some of these results are doubtful; see the notes after them.", "values": {"surface_energy_J_per_m2": 0.5, "ionisation_energy_eV": 5.68, "electron_affinity_eV": 5.27, "work_function_eV": 5.33, "gap_at_face_eV": 0.0, "tensile_surface_stress_averaged_over_directions_N_per_m": -0.3, "outer_atoms_move_out_from_slab_middle_A": {"O": -0.05}, "moment_within_spheres_of_topmost_atoms_μB": {"Ru": 1.15}, "their_moment_within_spheres_in_the_crystal_μB": {"Ru": 1.25}}, "structure": {"cell": {"a": 6.494, "b": 7.497, "c": 9.854, "alpha": 79.18, "beta": 88.64, "gamma": 89.96}, "sites": [["Bi", "2i", 0.0232, 0.0493, 0.3218], ["Bi", "2i", 0.1026, 0.5476, 0.3318], ["Bi", "2i", 0.2558, 0.3739, 0.0183], ["Bi", "2i", 0.253, 0.8753, 0.0216], ["Ru", "2i", 0.431, 0.2041, 0.6857], ["Ru", "2i", 0.4347, 0.7032, 0.6885], ["O", "2i", 0.0371, 0.0882, 0.1052], ["O", "2i", 0.0831, 0.6142, 0.1139], ["O", "2i", 0.1404, 0.2465, 0.6502], ["O", "2i", 0.1391, 0.668, 0.6744], ["O", "2i", 0.2725, 0.2744, 0.268], ["O", "2i", 0.2764, 0.8449, 0.2659], ["O", "2i", 0.3481, 0.946, 0.7167], ["O", "2i", 0.3865, 0.1825, 0.8858], ["O", "2i", 0.4093, 0.6328, 0.896], ["O", "2i", 0.5044, 0.5428, 0.3267], ["O", "2i", 0.492, 0.7866, 0.5011]], "relaxed_in": "r²SCAN", "starting_structure": "a guess, made by putting other elements into another crystal's structure, and relaxing or resizing it with learned potentials", "slab": {"atoms": 204, "thickness_A": 29.0, "surface_cell": {"a": 7.5, "b": 12.99, "gamma": 90.0}}}, "ground_state": {"method": "r²SCAN", "program": "dft", "energy_above_hull_meV_per_atom": 2, "magnetic_order": "antiferromagnetic"}, "notes_on_the_results": {"notes": ["The slab has next to no gap. That may be because its faces have states of their own, but also because its d or f electrons have filled other orbitals than in the crystal, so all its values are doubtful.", "HSE06 wasn't run on this slab, and so gives no band edges, but it gives the crystal a gap of 1.35 eV.", "The values leave out spin–orbit coupling, which takes the crystal's gap from 0.41 to 0.37 eV, and can move both band edges.", "The remaining notes are on the crystal's structure and ground state.", "The ground state's band edges weren't searched for again with spin–orbit coupling, so its gap with that may be too wide.", "Without a U, the gap in r²SCAN of a compound with moments on an open d shell can be several times too narrow."]}, "run_times": {"this_property": ["The learned potential PET-OMat, first guess at the structure, which DFT may not use (68 atoms): 19 s on 4 vCPUs (AMD EPYC).", "The learned potential PET-OMat, screening and relaxations of candidate slabs, 5 runs: from 9 s (at most 96 atoms) to 11 min (at most 200 atoms, 7 faces) on 16 vCPUs, summing to 23 min.", "r²SCAN relaxation in a fixed cell, 6 runs (spin-polarised, cell with vacuum): from 2.9 min (68 atoms, 9 k-points, 9 steps) to 10 min (204 atoms, 6 k-points, 7 steps) on 16 vCPUs (AMD EPYC), summing to 41 min.", "r²SCAN relaxation in a fixed cell (204 atoms, 15 k-points, spin-polarised, cell with vacuum, 6 steps): 8.8 min on 32 vCPUs (AMD EPYC).", "r²SCAN single point, 8 runs (spin-polarised): from 78 s (68 atoms, 36 k-points) to 15 min (136 atoms, 40 k-points, cell with vacuum) on 16 vCPUs (AMD EPYC), summing to 47 min.", "r²SCAN single point (204 atoms, 40 k-points, spin-polarised, cell with vacuum): 17 min on 32 vCPUs (Intel Xeon).", "r²SCAN single point with band energies (204 atoms, 40 k-points, bands at 17 k-points, spin-polarised, cell with vacuum): 14 min on 32 vCPUs (AMD EPYC).", "r²SCAN single point with band energies, 3 runs (spin-polarised): from 48 s (68 atoms, 12 k-points, bands at 1 k-point) to 8.1 min (204 atoms, 9 k-points, bands at 14 k-points, cell with vacuum) on 16 vCPUs (AMD EPYC), summing to 9.9 min.", "HSE06 single point with band energies (68 atoms, 4 k-points, bands at 4 k-points, spin-polarised): 2.8 min on 32 vCPUs (AMD EPYC).", "Together these used 55 vCPU-hours.", "These runs were for 4 cuts of its faces together."]}}